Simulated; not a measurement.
{"formula": "Cs2Ni(SO4)2·6H2O", "space_group": "P2_1/c", "property": "effective masses", "method": {"name": "r²SCAN+U without spin–orbit coupling or phonons, as the bare bands' conductivity masses, averaged over each edge's carriers at 300 K", "program": "The DFT code and BoltzTraP2 26.3.1"}, "notes": ["A carrier's mass is the harmonic mean over directions.", "The distance to the next band is the least at one k-point, among the states within 0.1 eV of the edge.", "A density-of-states mass is that of one band with both spins which would hold as many carriers.", "The moments are held in their order, which a real crystal may have lost at 300 K. Another order, even of nearly the same energy, can halve or double a heavy mass.", "Values are capped at 50 mₑ. A heavier mass is only rough, and the interpolation's noise can make it far too light.", "These masses can depend strongly on the U, and with the same U two codes differed by a quarter in one of our tests. Real carriers in such a crystal may hop as small polarons, which are left out.", "Coordinates of k are in the reciprocal axes of the conventional cell.", "The remaining notes are on the crystal's structure and ground state.", "In our tests on oxides of divalent Mn or Ni, the gap in r²SCAN with a U was mostly too narrow, by up to 1.8 eV.", "r²SCAN+U can choose the wrong magnetic order, or give one to a crystal that really has none."], "caution": "Some of these results are doubtful; see the notes after them.", "structure": {"cell": {"a": 6.362, "b": 12.742, "c": 9.227, "beta": 106.95}, "sites": [["Cs", "4e", 0.3545, 0.1452, 0.6304], ["Ni", "2a", 0, 0, 0], ["H", "4e", 0.015, 0.681, 0.6491], ["H", "4e", 0.0735, 0.5942, 0.7744], ["H", "4e", 0.0845, 0.1282, 0.2347], ["H", "4e", 0.3145, 0.0976, 0.2079], ["H", "4e", 0.3078, 0.6384, 0.5234], ["H", "4e", 0.333, 0.5581, 0.404], ["S", "4e", 0.2588, 0.6456, 0.1037], ["O", "4e", 0.0122, 0.1071, 0.8313], ["O", "4e", 0.0586, 0.6825, 0.1412], ["O", "4e", 0.158, 0.1112, 0.158], ["O", "4e", 0.1978, 0.5782, 0.9675], ["O", "4e", 0.2942, 0.563, 0.499], ["O", "4e", 0.3864, 0.7374, 0.0786], ["O", "4e", 0.3984, 0.5836, 0.2331]], "relaxed_in": "r²SCAN+U (U = 2.4 eV on Ni)", "starting_structure": "a measured one from the Crystallography Open Database"}, "values": {"electron_mass_mₑ": "over 50", "electron_masses_by_direction_mₑ": {"along b": "over 50", "at 6° from c": "over 50", "at 6° from the normal to the bc plane": "over 50"}, "electron_density_of_states_mass_mₑ": 15, "effective_density_of_conduction_states_at_300_K_per_cm3": 1.5e+21, "conduction_bottom_at": "Γ", "distance_to_the_next_conduction_band_of_its_spin_eV": 0.0, "distance_to_the_conduction_bottom_of_the_other_spin_eV": 0.63, "hole_mass_mₑ": 8.9, "hole_masses_by_direction_mₑ": {"at 2° from c": 3.9, "at 2° from the normal to the bc plane": 15, "along b": "over 50"}, "hole_density_of_states_mass_mₑ": 6.5, "effective_density_of_valence_states_at_300_K_per_cm3": 4.1e+20, "valence_top_at": "zone-boundary point k = (0.5, 0, 0)", "distance_to_the_next_valence_band_of_its_spin_eV": 0.0, "distance_to_the_valence_top_of_the_other_spin_eV": 0.1}, "ground_state": {"method": "r²SCAN+U", "program": "dft", "energy_above_hull_meV_per_atom": 0, "magnetic_order": "ferromagnetic", "kind_of_order_is_decided_in_this_method": false}, "notes_on_the_results": {"notes": ["Electrons, whose edge lies at Γ: 63 mₑ along b, 95 at 6° from c and 350 at 6° from the normal to the bc plane, with a harmonic mean of 100. Their density-of-states mass, that of one band with both spins which would hold as many carriers as all their valleys do, is 15.2 mₑ. At the edge's own wavevector, the next band of its spin lies 0.04 eV higher. Among the states within 0.1 eV of the edge, that vertical distance falls to zero. The other spin's edge lies about 0.63 eV higher.", "Holes, whose edge lies at the zone-boundary point k = (0.5, 0, 0): 3.86 mₑ at 2° from c, 15.1 at 2° from the normal to the bc plane and 95 along b, with a harmonic mean of 8.93. Their density-of-states mass, that of one band with both spins which would hold as many carriers as all their valleys do, is 6.49 mₑ. At the edge's own wavevector, the next band of its spin lies 0.01 eV lower. Among the states within 0.1 eV of the edge, that vertical distance falls to zero. The other spin's edge lies about 0.10 eV lower.", "A check of the slopes at some points suggests that the interpolation makes the electrons about 10% too heavy.", "The remaining notes are on the crystal's structure and ground state.", "The magnetic order is undecided, since the lowest states are too close to rank with confidence."], "on_the_method": {"known_error": "We have no test on magnets or on bands as narrow as its electrons' and holes', whose masses depend strongly on the functional and the U, and whose real carriers often hop as small polarons."}}, "run_times": {"this_property": ["r²SCAN+U single point with band energies, 5 runs (62 atoms, 63 k-points, spin-polarised): from 44 s (bands at 2 k-points) to 4.6 min (bands at 320 k-points) on 16 vCPUs (AMD EPYC), summing to 13 min.", "BoltzTraP2, band interpolation and Boltzmann transport (62 atoms, 30 bands, 187 irreducible k-points): 7 s on 4 vCPUs (AMD EPYC).", "Together these used 3.4 vCPU-hours."]}}